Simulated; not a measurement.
{"formula": "Fe2Ga3", "space_group": "P-3m1", "property": "optical response and colour of a metal", "method": {"name": "r²SCAN", "program": "dft", "known_error": "In our tests on 21 metals, its reflectance near 633 nm missed the measured one by 4 percentage points in the median, but by 19 to 28 in copper, TiN and AuAl₂, and in an earlier test by 38 in VN."}, "notes": ["The spectrum is that of independent particles, without local fields or spin–orbit coupling. The free electrons' damping isn't calculated, but taken as 0.1 eV. The transitions between bands are smeared by 0.1 eV, and their lifetimes, which would smooth peaks and dips, are left out.", "A reflectance is a flat surface's at normal incidence, and the colour is that of its mirror reflection in daylight. They and ε are means over polarisations. The film is free-standing and has that mean ε, and the sunlight is AM1.5G. The sphere is far smaller than the wavelength, and a value for a range is a mean over photon energy.", "These are the figures of the magnetic order that is given, and can change much with that order. The plasma energy and colour can be far off if the moments are false.", "The lowest plasmon is taken as the first energy at which ε₁ rises through zero with an ε₂ under 2, or under 5 if that zero is sharp. The strongest peak of energy loss can lie far higher. Over 8 eV ε₁ often grazes zero, so the plasmon can be many eV wide, and another zero could have counted. Its energy hasn't been tested against measurement.", "The remaining notes are on the crystal's structure and ground state.", "r²SCAN puts the magnetic metals Cr, Fe and Co too low in energy beside many of their compounds, so one that has been made can seem unstable, most of all where that element is among its competing phases.", "r²SCAN can give a metal moments that are too large, or that the real one lacks, and can choose the wrong order."], "caution": "The crystal's structure or ground state is in some doubt; see the notes after the results.", "structure": {"cell": {"a": 4.147, "c": 4.938}, "sites": [["Fe", "2d", "1/3", "2/3", 0.1043], ["Ga", "1a", 0, 0, 0], ["Ga", "2d", "1/3", "2/3", 0.6142]], "relaxed_in": "r²SCAN", "starting_structure": "a calculated one from the Alexandria database"}, "values": {"unscreened_plasma_energy_of_free_electrons_eV": 3.82, "least_unscreened_plasma_energy_over_polarisations_eV": 3.48, "polarisation_of_plasmon_and_onset": "across c", "lowest_plasmon_eV": 15.01, "interband_onset_eV": null, "reflectance_percent": {"450 nm": 51, "550 nm": 47, "633 nm": 51, "650 nm": 52}, "permittivity_at_633_nm": {"ε1": 3.2, "ε2": 20}, "interband_ε2": {"0.5 eV": 34, "0.75 eV": 25, "1 eV": 24, "1.25 eV": 24, "1.5 eV": 26, "2 eV": 20, "3 eV": 17, "5 eV": 12}, "colour_CIELAB": {"L*": 75, "a*": 3, "b*": -2, "C*": 4}, "sunlight_absorbed_by_an_opaque_piece_percent": 47, "daylight_through_a_10_nm_film_percent": 25, "width_of_hyperbolic_range_eV": 0.0, "absorption_of_a_small_sphere_in_water_um2_per_um3": {"400 to 700 nm": 13, "700 to 1350 nm": 4.7}, "mean_interband_ε2_from_800_to_2500_nm": 26}, "ground_state": {"method": "r²SCAN", "program": "dft", "energy_above_hull_meV_per_atom": 9, "magnetic_order": "antiferromagnetic", "kind_of_order_is_decided_in_this_method": false}, "notes_on_the_results": {"notes": ["The free electrons' plasma energy is 3.82 eV (4.0 across c and 3.5 along c). The plasmon is given for light polarised across c, where the crystal conducts best. That polarisation's ε₁ first rises through zero at 0.87 eV, but with an ε₂ of 15 that is too damped to count as a plasmon. The lowest zero that is sharp, or has little loss, is the plasmon at 15.01 eV.", "For light polarised across c, the ε₂ of the transitions between bands is already over 1 at 0.3 eV, the lowest energy that is looked at, so no onset is given. A clear window, in which it stays under 1 just above the plasmon, is looked for only where the plasmon lies under 5 eV.", "At 633 nm, depending on the polarisation, it reflects 52% across c and 50% along c, a contrast of 3 points by the unrounded values.", "The absorption of a small sphere of it in water has no strong, clear peak between 0.5 and 5 eV, but rises to 44 μm² per μm³ by 5 eV. The sphere's plasmon needs ε₁ near −3.5 and a small ε₂.", "From 1.06 eV to 1.80 eV, ε₁ is negative for one polarisation and positive for another, and that is the widest of several such stretches. But to count as hyperbolic it has to be larger in size than ε₂ in both, and no such range is 0.05 eV wide. Within that stretch it comes nearest at 1.56 eV, where ε is 10 + 27i across c and −4.6 + 23i along c.", "The remaining notes are on the crystal's structure and ground state.", "The magnetic order is undecided, since the lowest states are too close to rank with confidence."]}, "run_times": {"this_property": ["r²SCAN single point with independent-particle optics (10 atoms, 576 k-points, 66 empty bands, spin-polarised): 18 min on 16 vCPUs (AMD EPYC)."]}}